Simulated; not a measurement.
{"property": "hyperfine couplings of a paramagnetic defect, as ESR and ENDOR would see them", "host": "bulk hexagonal BN", "formula": "BN", "defect": "B on a site of N", "symbol": "B_N", "charge": 1, "spin_S": "1/2", "method": "Every coupling is calculated by DFT, and not measured, in the plane-wave PAW program VASP 6.6.1 (a patched build), with the tensors as in Szász, Hornos, Marsman and Gali (Phys. Rev. B 88, 075202). Each is under its method's name: the screened hybrid HSE06; DD-PBE0, an unscreened hybrid with a share of 1/ε∞ = 0.262 of exact exchange (with ε∞ from r²SCAN in our DFT code); the meta-GGA r²SCAN; or the GGA PBEsol. With less exact exchange a trapped carrier tends to spread further. The cell has 168 sites, on the measured lattice (Wyckoff, Crystal Structures, volume 1, 1963), with the Γ point alone, a cutoff of 400 eV and the PAW files B and N. The starting structure and the spin came from an earlier search over sites, shapes and spins, in r²SCAN and HSE06 in our DFT code. HSE06 relaxed it at that spin, aiming at forces under 0.05 eV/Å. Each method was then made self-consistent at that one structure and spin, from HSE06's orbitals. The contact term includes VASP's perturbative term for the core's polarisation at B and N, which VASP finds with a GGA's potential in every method. The calculation is scalar-relativistic, with no spin–orbit coupling, and so has no g shift and no orbital term. It has no vibrations either. Nuclear spins, moments and abundances are from EasySpin's table, after Stone (IAEA INDC(NDS)-0658 and 0650).", "lab_check": "For nuclei other than transition-metal guests' own, the method passed its check against 73 measured couplings of 45 centres: HSE06's median error in a coupling's size was 7%, with 65 within 30%. DD-PBE0's was 7%, r²SCAN's 10% and PBEsol's 19%. HSE06's median error in 16 measured quadrupole couplings' sizes was 8%, and 58 of 71 centres had the point group of their source's model. Signs weren't checked, and many of the measured values were read from abstracts or from others' tables. Another 8 measured centres have no finished calculation.", "known_error": "In tests in HSE06 on a few centres, the largest coupling of the atom with the most spin changed by up to 7% in a cell twice as large (5 centres, in SiC, AlN, Si₃N₄ and HfO₂), by up to 3% with a higher cutoff and finer grids (9 centres), and by under 1% when relaxed further (10). In the first two of those tests, weaker couplings changed by up to 11% and 6%. All of those were at the Γ point. For five more centres in smaller cells of InGaZnO₄, In₂O₃ and ZnO, three of them at a mean-value point, the higher cutoff and finer grids changed none by over 4%. In narrower gaps the spin reaches further, and the errors are larger: for Se⁺ in Si, in PBEsol, 512 sites on a mesh changed the nearest Si's coupling by about 20%, and a weaker one by over a factor of two. Each PAW file was tested on a few small radicals or free ions, against all-electron X2C in PySCF in the same functional, with the coupling's operator by our own code. Each isotope below has VASP's error in a for the worst test with s-like spin, and for the worst with pure p or d spin, whose a comes from polarisation alone, where there was such a test. Those errors are percentages of the all-electron HSE06 value, and a positive one lies on the side away from zero. With p or d spin, much of r²SCAN's and PBEsol's difference from HSE06 in a is this error in the core's treatment, so b and the atoms' spins compare the functionals more fairly. The field gradients weren't tested in that way. Quadrupole couplings of B, Zn, Ga, Ge and In may be somewhat off. Searching 61 defects again, with three times the random moves, found a lower state at 7 of their 183 stable charges (4%).", "definitions": "Couplings are for H = S·A·I, with the state's whole spin S, and include the sign of the isotope's magnetic moment. The isotropic part a is the contact term. The axial part b is half of the dipolar principal value of largest size, so an axial tensor has a + 2b along its axis and a − b across it. At g = 2, 28.0 MHz splits a line by 1 mT. Vzz is the electric field gradient's principal value of largest size, and η is |Vxx − Vyy|/|Vzz|. In the methods other than HSE06, b and Vzz are from the principal values whose axes lie nearest to HSE06's. An atom's spin is the net spin, in electrons, of all the space that is nearer to it than to any other atom, so a vacancy's is shared among its neighbours. The parts by angular momentum are those within its PAW sphere, which misses much of a diffuse orbital and can take in some of a neighbour's. Places are in Å from the defect's middle. They and the axes are in the Cartesian frame of the primitive cell below. A small v is a vacancy.", "notes": ["The search left doubts about this state, such as whether the rearranged host holds its carrier as much as the defect does, or whether it's the lowest."], "structure_in_HSE06": {"in_words": "One B lies between the sites, with 4 B at 1.69 to 2.16 Å and 1 N at 1.77 Å. A 3-fold site of N is empty, 1.26 Å from the B. A host's atom between the sites, with an empty site beside it, has sometimes just swung aside, with its bonds whole.", "atoms_as_element_x_y_z_spin": ["B -0.22 0.14 0.58 0.38", "B 1.24 0.79 0.04 0.01", "B -0.16 -1.54 -0.15 0.20", "B -1.48 0.71 -0.43 0.13", "N -0.94 0.52 2.14 0.00"]}, "spin_on_all_atoms_by_element": {"HSE06": {"B": 0.79, "N": 0.21}, "DD-PBE0": {"B": 0.79, "N": 0.21}, "r²SCAN": {"B": 0.77, "N": 0.23}, "PBEsol": {"B": 0.75, "N": 0.25}}, "isotopes": {"¹¹B": {"I": "3/2", "γ/2π_MHz/T": 13.663, "Q_barn": 0.04059, "natural_abundance_percent": 80.1, "tests_on_radicals": {"with s-like spin": {"all_electron_a_in_HSE06_MHz": 375, "VASP's_error_percent": {"HSE06": 1, "r²SCAN": 2, "PBEsol": 4}}, "with pure p spin": {"all_electron_a_in_HSE06_MHz": -22.0, "VASP's_error_percent": {"HSE06": 99, "r²SCAN": -81, "PBEsol": 5}}, "VASP's_error_in_b_in_HSE06_percent": 2}}, "¹⁴N": {"I": "1", "γ/2π_MHz/T": 3.078, "Q_barn": 0.02044, "natural_abundance_percent": 99.632, "tests_on_radicals": {"with s-like spin": {"all_electron_a_in_HSE06_MHz": 127, "VASP's_error_percent": {"HSE06": 2, "r²SCAN": 13, "PBEsol": 5}}, "with pure p spin": {"all_electron_a_in_HSE06_MHz": 26.2, "VASP's_error_percent": {"HSE06": 6, "r²SCAN": 67, "PBEsol": 22}}, "VASP's_error_in_b_in_HSE06_percent": 3}}}, "about_the_shells": "No symmetry was imposed on the runs. The approximate point group has those of the crystal's operations that keep the nearby atoms within 0.07 Å (0.2 Å in a flexible network, if its bonds match), and the main spins and their couplings within 15%, in HSE06 or on a mesh if one was run. Spins and tensors are averaged over it, since the supercell and its k-point often have less symmetry than the defect. Where they split like nuclei by more than that, the group found is too low. A shell is the nuclei of one element that lie about as far from the defect's middle and whose principal values match within about 5% of the largest, by symmetry or by chance. Its values are their mean, and its place, neighbours and axis are those of one of them. Only the defect's own atoms, those with the most spin and the most strongly coupled are given, and none that lies nearly as close to the defect's image in the next cell. The values are for one frozen structure, whose spin can be gathered on fewer atoms than ESR finds. A real centre that hops or tunnels between like distortions shows their average, and one on another of the host's sites may differ.", "approximate_point_group": "C1", "shells": [{"nucleus": "¹¹B", "count": 1, "role": "the defect's own and the one with the most spin in HSE06", "place_Å": "-0.22 0.14 0.58", "neighbours": "3 B at 1.69 to 1.83 Å and 1 N at 1.77 Å", "spin_on_each_atom": {"HSE06": 0.383, "DD-PBE0": 0.385, "r²SCAN": 0.378, "PBEsol": 0.359}, "spin_in_its_sphere_in_HSE06": {"s": 0.014, "p": 0.256}, "isotropic_a_MHz": {"HSE06": 12.8, "DD-PBE0": 12.8, "r²SCAN": 45.9, "PBEsol": 14.0}, "core's_part_of_a_in_HSE06_MHz": -43.1, "axial_b_MHz": {"HSE06": 33.4, "DD-PBE0": 33.5, "r²SCAN": 34.0, "PBEsol": 30.2}, "principal_values_in_HSE06_MHz": [79.5, -20.8, -20.4], "axis_of_b_in_HSE06": "-0.27 0.91 -0.30", "quadrupole_coupling_eQVzz/h_MHz": {"HSE06": -3.5, "DD-PBE0": -3.51, "r²SCAN": -3.44, "PBEsol": -3.27}, "η_in_HSE06": 0.22}, {"nucleus": "¹¹B", "count": 1, "place_Å": "-0.16 -1.54 -0.15", "from_the_nearest_atom_with_the_most_spin_Å": 1.83, "neighbours": "2 N at 1.41 to 1.44 Å and 1 B at 1.83 Å", "spin_on_each_atom": {"HSE06": 0.197, "DD-PBE0": 0.198, "r²SCAN": 0.189, "PBEsol": 0.178}, "spin_in_its_sphere_in_HSE06": {"s": 0.029, "p": 0.111}, "isotropic_a_MHz": {"HSE06": 124, "DD-PBE0": 125, "r²SCAN": 125, "PBEsol": 107}, "core's_part_of_a_in_HSE06_MHz": -15.2, "axial_b_MHz": {"HSE06": 17.1, "DD-PBE0": 17.2, "r²SCAN": 17.1, "PBEsol": 14.8}, "principal_values_in_HSE06_MHz": [158, 107, 107], "axis_of_b_in_HSE06": "-0.03 0.86 0.50", "quadrupole_coupling_eQVzz/h_MHz": {"HSE06": 3.61, "DD-PBE0": 3.63, "r²SCAN": 3.64, "PBEsol": 3.41}, "η_in_HSE06": 0.62}, {"nucleus": "¹¹B", "count": 1, "place_Å": "-1.48 0.71 -0.43", "from_the_nearest_atom_with_the_most_spin_Å": 1.71, "neighbours": "2 N at 1.41 to 1.44 Å and 1 B at 1.71 Å", "spin_on_each_atom": {"HSE06": 0.135, "DD-PBE0": 0.135, "r²SCAN": 0.127, "PBEsol": 0.122}, "spin_in_its_sphere_in_HSE06": {"s": 0.019, "p": 0.087}, "isotropic_a_MHz": {"HSE06": 78.2, "DD-PBE0": 79.1, "r²SCAN": 75.4, "PBEsol": 63.8}, "core's_part_of_a_in_HSE06_MHz": -12.7, "axial_b_MHz": {"HSE06": 13.1, "DD-PBE0": 13.2, "r²SCAN": 12.9, "PBEsol": 11.4}, "principal_values_in_HSE06_MHz": [104, 65.5, 64.7], "axis_of_b_in_HSE06": "0.79 -0.43 0.44", "quadrupole_coupling_eQVzz/h_MHz": {"HSE06": 3.99, "DD-PBE0": 4.01, "r²SCAN": 4.03, "PBEsol": 3.76}, "η_in_HSE06": 0.35}, {"nucleus": "¹⁴N", "count": 1, "place_Å": "-1.35 2.13 -0.58", "from_the_nearest_atom_with_the_most_spin_Å": 2.56, "neighbours": "3 B at 1.44 to 1.47 Å", "spin_on_each_atom": {"HSE06": 0.056, "DD-PBE0": 0.056, "r²SCAN": 0.058, "PBEsol": 0.057}, "spin_in_its_sphere_in_HSE06": {"s": 0.005, "p": 0.04}, "isotropic_a_MHz": {"HSE06": 14.5, "DD-PBE0": 14.6, "r²SCAN": 16.1, "PBEsol": 12.0}, "core's_part_of_a_in_HSE06_MHz": -2.95, "axial_b_MHz": {"HSE06": 3.54, "DD-PBE0": 3.53, "r²SCAN": 3.72, "PBEsol": 3.5}, "principal_values_in_HSE06_MHz": [21.6, 11.1, 10.8], "axis_of_b_in_HSE06": "-0.32 0.79 -0.52", "quadrupole_coupling_eQVzz/h_MHz": {"HSE06": -0.33, "DD-PBE0": -0.34, "r²SCAN": -0.29, "PBEsol": -0.22}, "η_in_HSE06": 0.47}, {"nucleus": "¹¹B", "count": 1, "place_Å": "-2.61 2.87 -0.64", "from_the_nearest_atom_with_the_most_spin_Å": 3.83, "neighbours": "3 N at 1.44 to 1.46 Å", "spin_on_each_atom": {"HSE06": 0.013, "DD-PBE0": 0.013, "r²SCAN": 0.014, "PBEsol": 0.015}, "spin_in_its_sphere_in_HSE06": {"s": 0.002, "p": 0.009}, "isotropic_a_MHz": {"HSE06": 11.2, "DD-PBE0": 11.2, "r²SCAN": 12.0, "PBEsol": 10.4}, "core's_part_of_a_in_HSE06_MHz": -1.27, "axial_b_MHz": {"HSE06": 1.9, "DD-PBE0": 1.89, "r²SCAN": 2.06, "PBEsol": 1.94}, "principal_values_in_HSE06_MHz": [14.9, 9.4, 9.12], "axis_of_b_in_HSE06": "0.85 -0.48 -0.22", "quadrupole_coupling_eQVzz/h_MHz": {"HSE06": 3.66, "DD-PBE0": 3.68, "r²SCAN": 3.68, "PBEsol": 3.38}, "η_in_HSE06": 0.14}, {"nucleus": "¹⁴N", "count": 1, "place_Å": "1.13 -2.16 -0.31", "from_the_nearest_atom_with_the_most_spin_Å": 2.81, "neighbours": "3 B at 1.44 to 1.47 Å", "spin_on_each_atom": {"HSE06": 0.036, "DD-PBE0": 0.035, "r²SCAN": 0.037, "PBEsol": 0.037}, "spin_in_its_sphere_in_HSE06": {"s": 0.003, "p": 0.026}, "isotropic_a_MHz": {"HSE06": 9.02, "DD-PBE0": 9.09, "r²SCAN": 10.0, "PBEsol": 7.31}, "core's_part_of_a_in_HSE06_MHz": -1.85, "axial_b_MHz": {"HSE06": 2.47, "DD-PBE0": 2.47, "r²SCAN": 2.61, "PBEsol": 2.4}, "principal_values_in_HSE06_MHz": [14.0, 6.81, 6.29], "axis_of_b_in_HSE06": "-0.45 0.68 0.58", "quadrupole_coupling_eQVzz/h_MHz": {"HSE06": -0.46, "DD-PBE0": -0.47, "r²SCAN": -0.41, "PBEsol": -0.31}, "η_in_HSE06": 0.71}, {"nucleus": "¹¹B", "count": 1, "place_Å": "1.15 -3.62 -0.46", "from_the_nearest_atom_with_the_most_spin_Å": 4.14, "neighbours": "3 N at 1.44 to 1.47 Å", "spin_on_each_atom": {"HSE06": 0.01, "DD-PBE0": 0.01, "r²SCAN": 0.011, "PBEsol": 0.011}, "spin_in_its_sphere_in_HSE06": {"s": 0.002, "p": 0.007}, "isotropic_a_MHz": {"HSE06": 8.12, "DD-PBE0": 8.19, "r²SCAN": 8.52, "PBEsol": 7.38}, "core's_part_of_a_in_HSE06_MHz": -0.97, "axial_b_MHz": {"HSE06": 1.49, "DD-PBE0": 1.49, "r²SCAN": 1.6, "PBEsol": 1.51}, "principal_values_in_HSE06_MHz": [11.1, 6.86, 6.41], "axis_of_b_in_HSE06": "-0.03 0.99 -0.10", "quadrupole_coupling_eQVzz/h_MHz": {"HSE06": 3.62, "DD-PBE0": 3.64, "r²SCAN": 3.64, "PBEsol": 3.34}, "η_in_HSE06": 0.13}, {"nucleus": "¹¹B", "count": 1, "place_Å": "1.24 0.79 0.04", "from_the_nearest_atom_with_the_most_spin_Å": 1.69, "neighbours": "2 N at 1.44 to 1.45 Å and 1 B at 1.69 Å", "spin_on_each_atom": {"HSE06": 0.011, "DD-PBE0": 0.011, "r²SCAN": 0.008, "PBEsol": 0.014}, "spin_in_its_sphere_in_HSE06": {"s": -0.001, "p": 0.001}, "isotropic_a_MHz": {"HSE06": -7.34, "DD-PBE0": -7.4, "r²SCAN": -9.57, "PBEsol": -6.3}, "core's_part_of_a_in_HSE06_MHz": -0.31, "axial_b_MHz": {"HSE06": 2.55, "DD-PBE0": 2.56, "r²SCAN": 2.54, "PBEsol": 2.37}, "principal_values_in_HSE06_MHz": [-10.9, -8.88, -2.24], "axis_of_b_in_HSE06": "0.94 0.33 -0.08", "quadrupole_coupling_eQVzz/h_MHz": {"HSE06": 4.43, "DD-PBE0": 4.45, "r²SCAN": 4.44, "PBEsol": 4.17}, "η_in_HSE06": 0.19}], "agreement_between_methods": {"about": "Each is against HSE06. The overlap is 1 − Σ|s − s′|/Σ(|s| + |s′|) over all atoms, and is 1 where their spins are the same. The counts and the mean are over the shells above that have a principal value of 5 MHz or more in HSE06, and the mean is of the changes' sizes, in the principal value whose axis lies nearest to that of HSE06's largest. DD-PBE0 has nearly HSE06's share of exact exchange in this host, so their agreement is little test.", "DD-PBE0": {"overlap_of_the_atoms'_spins": 1.0, "shells_with_the_same_sign_of_a": "8 of 8", "same_strongest_shell": true, "mean_change_in_the_largest_principal_value_percent": 1}, "r²SCAN": {"overlap_of_the_atoms'_spins": 0.98, "shells_with_the_same_sign_of_a": "8 of 8", "same_strongest_shell": true, "mean_change_in_the_largest_principal_value_percent": 12}, "PBEsol": {"overlap_of_the_atoms'_spins": 0.94, "shells_with_the_same_sign_of_a": "8 of 8", "same_strongest_shell": true, "mean_change_in_the_largest_principal_value_percent": 10}}, "host_crystal": {"space_group": "P6_3/mmc", "primitive_cell_Å": ["2.5040 0.0000 0.0000", "-1.2520 2.1685 0.0000", "0.0000 0.0000 6.6610"], "supercell_matrix": [[-2, 3, -1], [-2, 3, 1], [5, 3, -1]], "nearest_image_Å": 12.8}, "run_times": ["a rough start in PBEsol or PBEsol+U, an HSE06 relaxation, and the couplings in HSE06 and then in the three other methods, in VASP (168 atoms): 1,142 s on 16 vCPUs (Intel Xeon)."]}